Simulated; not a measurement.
{"formula": "Y2Pt3AuAl4", "space_group": "P-4m2", "property": "orbital make-up of the electronic states", "method": {"name": "r²SCAN, with Löwdin's projections of the states", "program": "our DFT code", "known_error": "In our tests on 61 crystals, our DFT code and VASP agreed within 0.05 eV on a centre and 1 point on a share nine times in ten, but another choice of orbitals often changes a share by 10 to 60% of itself, and typically moves a centre by 0.1 eV, or by 0.3 for an early metal's d and 0.7 for a metal's p."}, "notes": ["Our DFT code projects the states on free atoms' orbitals, made orthogonal by Löwdin's method, and our own script averages over energy, so counts and shares are approximate.", "A shell's centre is the mean energy of the middle 80% of its filled states, over all its element's atoms, and its marks are the means around their 10% and 90% points. Its count includes its share of the bonds, so a formally empty shell has one too.", "Energies are from the Fermi level, and states are counted down to −12 eV, or −17 for Y 4d and Al 3p. A shell may have gaps between its marks, so its centre is a mean and needn't be a level. Weight in a distant band can pull a mark far out, and the centre too.", "Densities of states are of both spins, and are converged to about 5%, except beside narrow peaks and in dips. Those at the Fermi level are averaged over about 0.1 eV, so beside a steep edge they take in its tail.", "The rest of the states lies in shells that aren't named, such as most elements' outer s, or in no orbital, as between the atoms. Most metals' empty p shells aren't projected on, so their neighbours' counts and shares take in part of that weight.", "The d shell of Y is wide enough to take in part of the neighbours' states, so its weight in the filled states and at the Fermi level can be too high.", "These states are calculated without spin–orbit coupling, which would split Au 5d and Pt 5d."], "values": {"filled_shells": {"Y 4d": {"electrons_per_atom": 1.9, "centre_eV": -2.47, "lower_mark_eV": -6.5, "upper_mark_eV": -0.2}, "Pt 5d": {"electrons_per_atom": 9.1, "centre_eV": -3.86, "lower_mark_eV": -5.4, "upper_mark_eV": -2.4}, "Au 5d": {"electrons_per_atom": 9.6, "centre_eV": -5.62, "lower_mark_eV": -6.8, "upper_mark_eV": -3.6}, "Al 3p": {"electrons_per_atom": 2.3, "centre_eV": -3.42, "lower_mark_eV": -7.0, "upper_mark_eV": -0.4}}, "states_at_the_fermi_level_per_eV_per_atom": 0.55, "mean_states_per_eV_per_atom_in_ranges_from_the_fermi_level": {"−1.5 to 0 eV": 0.49, "−0.3 to 0 eV": 0.65, "0 to 0.3 eV": 0.49, "0 to 1.5 eV": 0.4}, "shares_at_the_fermi_level_percent": {"Al 3p": 36, "Y 4d": 34, "Pt 5d": 15, "Au 5d": 2, "the rest": 12}, "states_at_the_fermi_level_per_eV_per_atom_of_its_element": {"Y 4d": 0.94, "Pt 5d": 0.28, "Au 5d": 0.13, "Al 3p": 0.49}}, "structure": {"cell": {"a": 4.243, "c": 10.339}, "sites": [["Y", "2g", 0, 0.5, 0.2557], ["Pt", "1a", 0, 0, 0], ["Pt", "2g", 0, 0.5, 0.6326], ["Au", "1b", 0.5, 0.5, 0], ["Al", "1c", 0.5, 0.5, 0.5], ["Al", "1d", 0, 0, 0.5], ["Al", "2g", 0, 0.5, 0.8667]], "relaxed_in": "r²SCAN", "starting_structure": "a calculated one from the Alexandria database"}, "ground_state": {"method": "r²SCAN", "program": "our DFT code", "energy_above_hull_meV_per_atom": 37, "magnetic_order": "none"}, "notes_on_the_results": {"notes": ["Within 1.5 eV of the Fermi level the density of states, per eV and atom and averaged over about 0.1 eV, is highest (0.69) at −0.20 eV. It stays above half of that from −1.08 to +0.97 eV. Within 1.5 eV of the Fermi level it is lowest (0.28) at +1.15 eV."]}, "run_times": {"this_property": ["Our DFT code, r²SCAN single point with density of states (10 atoms, 324 k-points, 1,792-point k-mesh for the density of states): 24 s on 16 vCPUs (AMD EPYC)."]}}